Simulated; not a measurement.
{"material": "CoSi on 6H-SiC(0001)", "family": "contacts to silicon carbide", "design": {"semiconductor": "6H-SiC", "face": "(0001)", "contact": "CoSi"}, "name": "CoSi on 6H-SiC(0001)", "semiconductor": "6H-SiC", "semiconductor_face": "(0001)", "contact": "CoSi", "contact_structure": "FeSi type", "contact_space_group": "P2_13", "spin": "none, so any magnetic order is left out", "terminating_element": null, "segregated_element": null, "method": "Periodic cells of alternating semiconductor and contact, each with two interfaces and its own orientation of the contact, which takes the strain. The learned potential PET-MAD chose each cell's endings and arrangement. Our DFT code then relaxed all but the semiconductor's middle in r²SCAN (PAW, 480 eV). A barrier joins r²SCAN's Fermi level to the bulk's HSE06 band edges through the electrostatic potential in that middle, with spin–orbit coupling in the valence edge. It is the named face's, and the interface energy is the mean of that face's and the opposite one's. The interface energy is against the bulk semiconductor and the strained contact, whose strain energy is the learned potential's, at the chemical potentials given, which are in the middle of any range that is left free, and against the pure element for any added atoms. That with no reservoir has each cell at the potentials that favour it least, of those that the two crystals allow. A relaxation has settled once its forces are under 0.12 eV/Å and the next step promises under 0.03 eV, or once they are under 0.35 eV/Å and two steps have gained under 0.03 eV.", "check_against_measurements": {"summary": "This method failed its comparison with measurements on such contacts. Against 8 published barriers of cleanly laid or reacted contacts on bare 6H-SiC, it was 0.39 eV off (root mean square), and 0.18 eV too high on average. Seven more, on oxygen-covered 3C-SiC, were 0.71 eV too low. Over all 15, the difference between two contacts was 0.51 eV off, which is worse than the 0.41 eV of predicting none, and had the right sign in only 12 of 23 pairs that differ by 0.2 eV or more. Most compounds, and interface energies, are unchecked. The calculated gaps are 0.11 to 0.14 eV under the measured ones in Hara's thesis (Kyoto University). So these values are this method's, and aren't known to be a real contact's.", "properties": {}}, "notes": ["with one cell, the barrier is that of the arrangement found, and another search could give a different one", "on this polar face the barrier is rough, as the potential's slope in the semiconductor's middle is followed in a straight line to the face", "every interface is clean and at 0 K; the search lets the outer 3 to 4 Å of each crystal mix, which for a reactive metal can take up most or all of the contact, as that may be only 11 Å thick", "the search is short and can miss the lowest arrangement, and the barriers have no image lowering or band bending", "the k-mesh is shifted to leave out the zone's centre, so states at a band's very edge aren't sampled; a negative barrier means that the Fermi level lies in the band, and its size is rough", "VASP supplied the band edges' small steps from the k-mesh to the true extrema, and the spin–orbit shift", "the search could add or remove outer atoms, so the element that meets the contact needn't be the one that usually ends this face"], "electron_barrier_eV": 0.98, "hole_barrier_eV": 1.93, "hse06_band_gap_eV": 2.91, "interface_energy_J_per_m2": 2.1, "interface_energy_with_no_reservoir_J_per_m2": 2.44, "values_are": "means over the cells", "cells_without_a_result": 0, "barrier_standard_error_eV": 0.27, "barrier_standard_error_is": "from the 0.27 eV by which such a contact's cells usually scatter", "chemical_potentials_against_the_elements_eV": {"Si": -0.36, "C": -0.36, "Co": -0.63}, "cells": [{"contact_face": "(111)", "contact_strains_percent": [-0.7, -0.7], "area_angstrom2": 32.8, "formula": "C32Co20Si56", "electron_barrier_eV": 0.98, "hole_barrier_eV": 1.93, "interface_energy_J_per_m2": 2.1, "rough_electron_barrier_at_the_opposite_face_eV": 0.65, "k_mesh": [6, 6, 1], "largest_force_eV_per_angstrom": 0.05, "relaxation_settled": true, "thickest_mixed_layer_angstrom": 0.0, "contact_atoms": 40, "contact_atoms_over_3.6_angstrom_from_the_semiconductors": 27, "structure_from_the_learned_potential": {"lattice_angstrom": [[6.153, 0.0, 0.0], [-3.077, 5.329, 0.0], [-3.071, 1.772, 35.393]], "species": ["Co", "Co", "Co", "Si", "Co", "Si", "Si", "Si", "Co", "Co", "Co", "Co", "Si", "Si", "Si", "Si", "C", "C", "C", "C", "Si", "Si", "Si", "Si", "C", "C", "C", "C", "Si", "Si", "Si", "Si", "C", "C", "C", "C", "Si", "Si", "Si", "Si", "C", "C", "C", "C", "Si", "Si", "Si", "Si", "C", "C", "C", "C", "Si", "Si", "Si", "Si", "C", "C", "C", "C", "Si", "Si", "Si", "Si", "C", "C", "C", "C", "Si", "Si", "Si", "Si", "C", "C", "C", "C", "Si", "Si", "Si", "Si", "Si", "Si", "Si", "Si", "Co", "Co", "Co", "Si", "Co", "Si", "Si", "Si", "Co", "Co", "Co", "Si", "Co", "Si", "Si", "Si", "Co", "Co", "Co", "Si", "Co", "Si", "Si", "Si"], "cartesian_positions_angstrom": [[5.25, 1.254, -13.931], [-0.635, 3.922, -13.931], [3.074, 2.82, -13.931], [1.537, 4.443, -13.098], [1.538, 0.89, -12.927], [0.036, 2.448, -12.199], [3.638, 1.411, -12.199], [-2.139, 4.139, -12.199], [0.034, 4.685, -11.279], [5.577, 0.292, -11.276], [2.077, 3.017, -11.279], [4.613, 2.666, -10.629], [0.371, 1.756, -9.772], [2.869, 1.466, -9.772], [-1.704, 4.773, -9.771], [1.536, 4.441, -9.67], [0.039, 1.797, -7.877], [-1.578, 4.464, -7.877], [3.074, 1.73, -7.877], [1.538, 4.44, -7.827], [-1.539, 2.663, -7.312], [1.561, 2.649, -7.212], [-0.0, 0.028, -7.212], [-0.026, 5.315, -7.212], [-0.006, 0.007, -5.335], [4.614, 2.664, -5.385], [3.071, -0.009, -5.336], [1.546, 2.665, -5.335], [1.538, 4.441, -4.708], [3.085, 1.776, -4.718], [-1.544, 4.433, -4.718], [-0.005, 1.784, -4.718], [1.538, 4.441, -2.831], [3.077, 1.776, -2.831], [-1.538, 4.441, -2.831], [0.0, 1.776, -2.831], [0.0, 3.553, -2.204], [1.538, 0.888, -2.204], [3.077, 3.553, -2.204], [4.615, 0.888, -2.204], [0.0, 3.553, -0.317], [1.538, 0.888, -0.317], [3.077, 3.553, -0.317], [4.615, 0.888, -0.317], [0.0, 0.0, 0.314], [4.615, 2.664, 0.314], [3.077, 0.0, 0.314], [1.538, 2.664, 0.314], [0.0, 0.0, 2.206], [4.615, 2.664, 2.206], [3.077, 0.0, 2.206], [1.538, 2.664, 2.206], [0.0, 3.553, 2.831], [1.538, 0.888, 2.831], [3.077, 3.553, 2.831], [4.615, 0.888, 2.831], [-0.0, 3.557, 4.723], [1.539, 0.889, 4.723], [3.074, 3.551, 4.723], [4.618, 0.888, 4.723], [1.538, 4.441, 5.352], [3.08, 1.774, 5.343], [-1.543, 4.44, 5.343], [0.0, 1.781, 5.343], [0.003, 1.79, 7.236], [3.086, 1.769, 7.236], [-1.551, 4.439, 7.236], [1.538, 4.442, 7.259], [1.555, 2.648, 7.86], [-0.024, 5.325, 7.86], [0.007, 0.025, 7.86], [4.615, 2.666, 7.877], [-0.056, 5.302, 9.763], [1.589, 2.633, 9.763], [0.001, 0.062, 9.763], [-1.539, 2.665, 9.789], [1.537, 4.442, 10.216], [3.122, 1.719, 10.449], [-1.615, 4.431, 10.451], [0.027, 1.847, 10.452], [1.541, 4.437, 12.424], [0.129, 2.31, 12.905], [3.488, 1.4, 12.904], [-2.06, 4.277, 12.906], [2.205, 3.006, 13.912], [5.531, 0.399, 13.912], [-0.029, 4.582, 13.914], [1.543, 0.886, 14.564], [-1.532, 2.662, 14.804], [3.111, 4.216, 15.633], [0.569, 3.193, 15.634], [4.03, 0.578, 15.633], [2.442, 2.146, 16.384], [0.002, 1.032, 16.384], [-0.89, 4.805, 16.385], [-1.534, 2.662, 17.16], [1.545, 4.438, 17.459], [3.079, 0.664, 18.147], [-2.492, 4.996, 18.148], [0.968, 2.326, 18.148], [-0.647, 3.919, 18.907], [3.087, 2.799, 18.907], [5.266, 1.264, 18.907], [1.543, 4.438, 19.74], [1.544, 0.885, 19.987], [-0.0, 2.446, 20.681], [3.667, 1.443, 20.682], [-2.113, 4.098, 20.682]]}, "structure_relaxed_in_r2scan": {"lattice_angstrom": [[6.153, 0.0, 0.0], [-3.077, 5.329, 0.0], [-3.075, 1.776, 35.361]], "species": ["Co", "Co", "Co", "Si", "Co", "Si", "Si", "Si", "Co", "Co", "Co", "Co", "Si", "Si", "Si", "Si", "C", "C", "C", "C", "Si", "Si", "Si", "Si", "C", "C", "C", "C", "Si", "Si", "Si", "Si", "C", "C", "C", "C", "Si", "Si", "Si", "Si", "C", "C", "C", "C", "Si", "Si", "Si", "Si", "C", "C", "C", "C", "Si", "Si", "Si", "Si", "C", "C", "C", "C", "Si", "Si", "Si", "Si", "C", "C", "C", "C", "Si", "Si", "Si", "Si", "C", "C", "C", "C", "Si", "Si", "Si", "Si", "Si", "Si", "Si", "Si", "Co", "Co", "Co", "Si", "Co", "Si", "Si", "Si", "Co", "Co", "Co", "Si", "Co", "Si", "Si", "Si", "Co", "Co", "Co", "Si", "Co", "Si", "Si", "Si"], "cartesian_positions_angstrom": [[5.241, 1.253, -13.89], [-0.629, 3.912, -13.891], [3.08, 2.828, -13.891], [1.539, 4.44, -13.073], [1.539, 0.888, -12.884], [0.031, 2.444, -12.174], [3.639, 1.416, -12.174], [-2.132, 4.133, -12.174], [0.04, 4.67, -11.234], [5.563, 0.295, -11.235], [2.089, 3.028, -11.234], [4.615, 2.664, -10.523], [0.415, 1.737, -9.786], [2.834, 1.436, -9.785], [-1.712, 4.821, -9.786], [1.539, 4.441, -9.662], [0.039, 1.807, -7.883], [-1.584, 4.46, -7.883], [3.083, 1.728, -7.883], [1.538, 4.441, -7.825], [-1.538, 2.665, -7.313], [1.565, 2.65, -7.218], [-0.001, 0.03, -7.218], [-0.026, 5.313, -7.218], [-0.005, 0.01, -5.336], [4.615, 2.665, -5.381], [3.071, -0.009, -5.336], [1.549, 2.664, -5.336], [1.538, 4.441, -4.712], [3.086, 1.775, -4.72], [-1.544, 4.434, -4.72], [-0.003, 1.785, -4.72], [1.538, 4.441, -2.831], [3.077, 1.776, -2.831], [-1.538, 4.441, -2.831], [0.0, 1.776, -2.831], [0.0, 3.553, -2.204], [1.538, 0.888, -2.204], [3.077, 3.553, -2.204], [4.615, 0.888, -2.204], [0.0, 3.553, -0.317], [1.538, 0.888, -0.317], [3.077, 3.553, -0.317], [4.615, 0.888, -0.317], [0.0, 0.0, 0.314], [4.615, 2.664, 0.314], [3.077, 0.0, 0.314], [1.538, 2.664, 0.314], [0.0, 0.0, 2.206], [4.615, 2.664, 2.206], [3.077, 0.0, 2.206], [1.538, 2.664, 2.206], [0.0, 3.553, 2.831], [1.538, 0.888, 2.831], [3.077, 3.553, 2.831], [4.615, 0.888, 2.831], [0.0, 3.556, 4.718], [1.539, 0.888, 4.718], [3.074, 3.551, 4.718], [4.618, 0.886, 4.718], [1.539, 4.441, 5.356], [3.081, 1.773, 5.344], [-1.543, 4.439, 5.343], [0.001, 1.781, 5.344], [0.004, 1.791, 7.229], [3.088, 1.766, 7.228], [-1.552, 4.436, 7.228], [1.539, 4.441, 7.257], [1.56, 2.644, 7.865], [-0.027, 5.321, 7.865], [0.008, 0.028, 7.865], [4.615, 2.664, 7.879], [-0.056, 5.293, 9.759], [1.599, 2.633, 9.759], [-0.002, 0.068, 9.759], [-1.537, 2.664, 9.784], [1.539, 4.441, 10.22], [3.131, 1.711, 10.459], [-1.62, 4.428, 10.459], [0.031, 1.855, 10.459], [1.54, 4.441, 12.421], [0.138, 2.316, 12.914], [3.477, 1.389, 12.914], [-2.073, 4.289, 12.914], [2.203, 3.001, 13.896], [5.532, 0.407, 13.896], [-0.039, 4.586, 13.896], [1.54, 0.888, 14.548], [-1.536, 2.665, 14.76], [3.099, 4.215, 15.625], [0.565, 3.204, 15.625], [4.034, 0.574, 15.624], [2.446, 2.148, 16.37], [-0.004, 1.043, 16.371], [-0.898, 4.802, 16.37], [-1.536, 2.665, 17.148], [1.541, 4.441, 17.451], [3.075, 0.665, 18.138], [-2.497, 4.999, 18.138], [0.967, 2.328, 18.138], [-0.646, 3.92, 18.906], [3.084, 2.807, 18.906], [5.26, 1.266, 18.906], [1.541, 4.44, 19.732], [1.541, 0.888, 19.984], [-0.012, 2.446, 20.674], [3.667, 1.454, 20.673], [-2.109, 4.093, 20.674]]}}], "notes_on_the_results": {"notes": ["the search could add or remove atoms at the chemical potentials given, as if from a reservoir, and the interface energy includes what that gained; had the two crystals been their only source, with pure elements left over, the same cells would give 2.44 J/m², or less if those elements reacted in turn"]}, "run_times": ["structure search with the learned potential PET-MAD (108 atoms): 865 s on 16 vCPUs (AMD EPYC).", "r²SCAN relaxation in our DFT code (108 atoms): 163 s on 16 vCPUs (AMD EPYC).", "r²SCAN single point in our DFT code (108 atoms): 723 s on 16 vCPUs (Intel Xeon)."]}